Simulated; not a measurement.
{"formula": "Bi4ZnO9", "space_group": "P2/c", "property": "orbital make-up of the electronic states", "method": {"name": "r²SCAN, with Löwdin's projections of the states", "program": "our DFT code", "known_error": "In our tests on 61 crystals, our DFT code and VASP agreed within 0.05 eV on a centre and 1 point on a share nine times in ten, but another choice of orbitals often changes a share by 10 to 60% of itself, and typically moves a centre by 0.1 eV, or by 0.3 for an early metal's d and 0.7 for a metal's p."}, "notes": ["Our DFT code projects the states on free atoms' orbitals, made orthogonal by Löwdin's method, and our own script averages over energy, so counts and shares are approximate.", "A shell's centre is the mean energy of the middle 80% of its filled states, over all its element's atoms, and its marks are the means around their 10% and 90% points. Its count includes its share of the bonds, so a formally empty shell has one too.", "What a shell has below the lowest energy that is counted, as in the 2s bands of N, O and F, is left out, so its count can be short.", "In our tests against measurement (in arXiv:1505.05245 and arXiv:2007.11150), r²SCAN put the d states of Zn and Cd 1.6 to 3.2 eV too high.", "Energies are from the valence-band top, and states are counted down to −12 eV, or −17 for Bi 6s and Zn 3d. A shell may have gaps between its marks, so its centre is a mean and needn't be a level. Weight in a distant band can pull a mark far out, and the centre too.", "The shares of the highest filled and the lowest empty state are means over any states that are degenerate with them. Those within 0.3 eV can differ, since a flatter band nearby can outweigh that state.", "The rest of the states lies in shells that aren't named, such as most elements' outer s, or in no orbital, as between the atoms. Most metals' empty p shells aren't projected on, so their neighbours' counts and shares take in part of that weight.", "These states are calculated without spin–orbit coupling, which would split Bi 6p.", "The remaining notes are on the crystal's structure and ground state.", "The gap of an oxide of Zn, Cd, In or tetravalent Sn in r²SCAN is often half the real one."], "values": {"filled_shells": {"Bi 6s": {"electrons_per_atom": 1.4, "centre_eV": -8.55, "lower_mark_eV": -10.2, "upper_mark_eV": -1.9}, "Bi 6p": {"electrons_per_atom": 1.2, "centre_eV": -3.82, "lower_mark_eV": -5.3, "upper_mark_eV": -1.9}, "Zn 3d": {"electrons_per_atom": 9.9, "centre_eV": -4.4, "lower_mark_eV": -5.2, "upper_mark_eV": -2.3}, "O 2p": {"electrons_per_atom": 5.0, "centre_eV": -2.38, "lower_mark_eV": -5.6, "upper_mark_eV": -0.7}}, "shares_within_0.3_eV_of_the_valence_band_top_percent": {"O 2p": 78, "Bi 6s": 15, "Bi 6p": 3, "Zn 3d": 2, "the rest": 2}, "shares_within_0.3_eV_of_the_conduction_band_bottom_percent": {"O 2p": 55, "Bi 6s": 28, "Bi 6p": 9, "Zn 3d": 1, "the rest": 8}, "shares_of_the_highest_filled_state_percent": {"O 2p": 77, "Bi 6s": 17, "Bi 6p": 3, "Zn 3d": 1, "the rest": 2}, "shares_of_the_lowest_empty_state_percent": {"O 2p": 58, "Bi 6s": 27, "Bi 6p": 6, "Zn 3d": 1, "the rest": 8}}, "structure": {"cell": {"a": 8.087, "b": 5.69, "c": 11.118, "beta": 128.01}, "sites": [["Bi", "4g", 0.2049, 0.1856, 0.0628], ["Bi", "4g", 0.3701, 0.283, 0.849], ["Zn", "2e", 0, 0.2103, 0.25], ["O", "2f", 0.5, 0.0515, 0.25], ["O", "4g", 0.1212, 0.1452, 0.612], ["O", "4g", 0.1686, 0.3785, 0.2038], ["O", "4g", 0.2407, 0.0016, 0.4136], ["O", "4g", 0.3097, 0.4537, -0.0009]], "relaxed_in": "r²SCAN", "starting_structure": "a calculated one from the Alexandria database"}, "ground_state": {"method": "r²SCAN", "program": "our DFT code", "energy_above_hull_meV_per_atom": 64, "magnetic_order": "none"}, "run_times": {"this_property": ["Our DFT code, r²SCAN single point with density of states (28 atoms, 45 k-points, 490-point k-mesh for the density of states): 64 s on 16 vCPUs (AMD EPYC)."]}}